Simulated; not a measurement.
{"formula": "Li2Y2USe6", "space_group": "C2/m", "property": "Bader charges", "method": {"name": "r²SCAN+rVV10, with Bader's analysis of the density", "program": "our DFT code", "known_error": "In our tests on over 100 crystals, our DFT code's and VASP's mean charges of an element differed by 0.01 e in the median, and by about 0.3 e at most, in perchlorates, where our DFT code's match a calculation with all the electrons."}, "notes": ["A Bader charge is not an oxidation state: in a salt it's usually smaller, and in an alloy it also counts how the atoms share the space.", "Our own script averages the atoms' charges, and gives any maximum of the density on a bond between two like atoms of a non-metal or metalloid to those atoms.", "The values leave out spin–orbit coupling.", "The remaining notes are on the crystal's structure and ground state.", "A partly filled 5f shell has several states in r²SCAN, and a calculation can end in one that is up to 0.1 eV per atom above the lowest, with another gap and another ranking of the magnetic orders.", "The ground state's moments on uranium are the spins alone, without the orbital moments that spin–orbit coupling brings. The real moments on uranium, and their order, may be quite different, or they may vanish.", "r²SCAN puts the filled 5f levels of uranium too high and the empty ones too low, so the real gap may be much wider than r²SCAN's.", "With spin–orbit coupling a gap in r²SCAN+rVV10 is usually too narrow, so it needn't be nearer the real one than the gap without.", "r²SCAN+rVV10 can choose the wrong magnetic order, or give one to a crystal that really has none."], "caution": "The crystal's structure or ground state is in some doubt; see the notes after the results.", "structure": {"cell": {"a": 7.076, "b": 12.274, "c": 6.794, "beta": 110.14}, "sites": [["Li", "4g", 0, 0.1696, 0], ["Y", "4h", 0, 0.3343, 0.5], ["U", "2c", 0, 0, 0.5], ["Se", "4i", 0.2445, 0, 0.2498], ["Se", "8j", 0.2462, 0.1679, 0.7506]], "relaxed_in": "r²SCAN+rVV10", "starting_structure": "a calculated one from the Alexandria database"}, "values": {"mean_charges_e": {"Li": 0.91, "Y": 1.95, "U": 1.99, "Se": -1.28}, "mean_basin_volumes_Å3": {"Li": 4.1, "Y": 15.0, "U": 20.5, "Se": 36.4}}, "ground_state": {"method": "r²SCAN+rVV10", "program": "our DFT code", "energy_above_hull_meV_per_atom": 27, "magnetic_order": "antiferromagnetic"}, "notes_on_the_results": {"notes": ["The remaining notes are on the crystal's structure and ground state.", "In its magnetic order, a distortion strains the crystal by up to 0.3%, which is averaged out in the structure that is given.", "The ground state's band edges weren't searched for again with spin–orbit coupling, so its gap with that may be too wide."]}, "run_times": {"this_property": ["Our DFT code, r²SCAN+rVV10 single point with Bader charges (22 atoms, 90 k-points, spin-polarised): 13 min on 16 vCPUs (Intel Xeon)."]}}